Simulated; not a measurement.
{"formula": "Ba4MnTa3O12", "space_group": "Im-3m", "property": "Bader charges", "method": {"name": "r²SCAN+U (U = 1.7 eV on Mn), with Bader's analysis of the density", "program": "our DFT code", "known_error": "In our tests on over 100 crystals, our DFT code's and VASP's mean charges of an element differed by 0.01 e in the median, and by about 0.3 e at most, in perchlorates, where our DFT code's match a calculation with all the electrons."}, "notes": ["A Bader charge is not an oxidation state: in a salt it's usually smaller, and in an alloy it also counts how the atoms share the space.", "Our own script averages the atoms' charges, and gives any maximum of the density on a bond between two like atoms of a non-metal or metalloid to those atoms.", "Electrons between the atoms, as in an electride, count as an atom's unless the density has a maximum there.", "The values leave out spin–orbit coupling.", "The remaining notes are on the crystal's structure and ground state.", "r²SCAN+U can choose the wrong magnetic order, or give one to a crystal that really has none."], "caution": "The crystal's structure or ground state is in some doubt; see the notes after the results.", "structure": {"cell": {"a": 8.232}, "sites": [["Ba", "8c", 0.25, 0.25, 0.25], ["Mn", "2a", 0, 0, 0], ["Ta", "6b", 0, 0.5, 0.5], ["O", "12d", 0.25, 0, 0.5], ["O", "12e", 0.2637, 0, 0]], "relaxed_in": "r²SCAN+U (U = 1.7 eV on Mn)", "starting_structure": "a calculated one from the Alexandria database"}, "values": {"mean_charges_e": {"Ba": 1.58, "Mn": 1.54, "Ta": 2.84, "O": -1.36}, "mean_basin_volumes_Å3": {"Ba": 21.6, "Mn": 9.4, "Ta": 9.3, "O": 12.9}}, "ground_state": {"method": "r²SCAN+U", "program": "our DFT code", "energy_above_hull_meV_per_atom": 42, "magnetic_order": "ferromagnetic"}, "notes_on_the_results": {"notes": ["The remaining notes are on the crystal's structure and ground state.", "The lowest calculated mixture of competing phases rests on the fitted energy of Mn, with which that metal's compounds are usually off by 0.1 eV for each of its atoms, and seldom by over 0.3. Alloys and other metal-rich compounds of Mn are left out in r²SCAN+U, and one of them might lower the mixture.", "The Mn ions lie on a symmetry axis and, by a rough count from the net moment, may have their d level partly filled. Uniform strains that split it led to no clearly lower state, but no run started from a Jahn–Teller distortion that alternates from ion to ion. So r²SCAN+U could have missed a gap that needs such a distortion, or an order of the orbitals or charges.", "The ground state's Fermi level lies about 0.5 eV above a gap of about 1.1 eV, with 1 electron between them for every 20 atoms.", "The crystal comes out as a metal with its U, which suits insulators: a U favours moments, and an order of charges or orbitals that would open a gap can be missed."]}, "run_times": {"this_property": ["Our DFT code, r²SCAN+U single point with Bader charges (20 atoms, 8×8×8 k-mesh, spin-polarised): 18 s on 16 vCPUs (AMD EPYC)."]}}